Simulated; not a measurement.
{"formula": "SrSnTeO6", "space_group": "P-31c", "property": "spin–orbit splittings at the band edges", "method": {"name": "r²SCAN with spin–orbit coupling", "program": "dft", "known_error": "In our tests on 11 semiconductors with no atom heavier than tellurium, r²SCAN's split-off energies were typically 5% under the measured ones (in Carrier and Wei, arXiv:cond-mat/0403409), while its gaps are usually too narrow, and its spin splittings have had only one test against measurement (Sakano et al., arXiv:1205.3005)."}, "notes": ["The bands, and so the gap, were made self-consistent with spin–orbit coupling, with no atom moved.", "The crystal has an inversion, which with time reversal keeps every level twofold, so no band's spins are split.", "The remaining notes are on the crystal's structure and ground state.", "The gap in r²SCAN is typically 20 to 30% too narrow, by our tests."], "structure": {"cell": {"a": 5.321, "c": 10.72}, "sites": [["Sr", "2b", 0, 0, 0], ["Sn", "2c", "1/3", "2/3", 0.25], ["Te", "2d", "2/3", "1/3", 0.25], ["O", "12i", 0.0188, 0.3851, 0.6473]], "relaxed_in": "r²SCAN", "starting_structure": "a calculated one from the Alexandria database"}, "values": {"r²SCAN_gap_without_the_coupling_eV": 3.51, "r²SCAN_gap_with_the_coupling_eV": 3.51, "valence_top_at": "H", "conduction_bottom_at": "Γ", "valence_spin_splitting_meV": 0, "valence_spin_splitting_coefficient_α_eV_Å": 0, "conduction_spin_splitting_meV": 0, "conduction_spin_splitting_coefficient_α_eV_Å": 0}, "ground_state": {"method": "r²SCAN", "program": "dft", "energy_above_hull_meV_per_atom": 0, "magnetic_order": "none"}, "notes_on_the_results": {"notes": ["Without the coupling, neither edge is a threefold level that lies clear of the other bands, so no split-off energy is given."]}, "run_times": {"this_property": ["r²SCAN+SOC single point with band energies (18 atoms, 48 k-points, with a search for the band edges over many further k-points): 16 s on 16 vCPUs (AMD EPYC)."]}}